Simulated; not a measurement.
{"what": "Modifying a surface, as before an etch: added H, on bare Ag(111)", "coverage": "3 H atoms in the cell, which is 3.5 per nm², or 1/4 for each (1×1) cell of the unreconstructed face", "series": "The coverage changes, through 1, 3, 4, 6, 9, 12, 18 and 24 in the cell.", "method": "Plane-wave PAW DFT in our DFT code, with a smooth cutoff centred on 570 eV, a shifted 4×4 mesh, a dipole correction, and Gaussian smearing of 0.2 eV, extrapolated to zero. Slabs and gases were relaxed in r²SCAN+rVV10. RPBE and rev-vdW-DF2 are single points on the r²SCAN+rVV10 structures and lattice, and of those only rev-vdW-DF2 has dispersion. The cell keeps the untreated lattice, so a modified layer can be strained. Energies have no zero-point, thermal or spin–orbit terms, and none is a barrier. Each slab's energy had a search for lower electronic states, spin-polarised ones included. Each gas is the lowest of a few shapes, in each functional's own lowest spin, which needn't be the measured ground state.", "starting_surface": "Ag₆₀, over 86.3 Å². The slab was cut from the bulk crystal, with 5 atomic layers. The lowest 2 are held at the bulk's places.", "search": "Basin hopping with short anneals, on the learned potentials PET-MAD-XS and PET-MAD-S (1.6), which have no spin, tried 8,794 structures, with the added atoms on the surface, in its bonds and beneath it. The lowest structures with other added elements were also tried here, first on a learned potential. The surface's own atoms could move, but none was added or lost. A structure didn't count if a molecule had come off (but for a hydride that hydrogen bonds hold), if two like added atoms had bonded, if one lay among the held atoms, or if it stood over 6 Å above the starting top. DFT calculated 16 of them and relaxed 14, with PET-MAD-S choosing the optimiser's steps. DFT ranked them without spin, apart from the few that had a search for lower states. The lowest in this cell needn't be the real surface's form, nor one that it can reach.", "known_errors": "This kind's check against measurements passed for structures, and missed for energies and levels. In r²SCAN+rVV10, 25 bond lengths of adatoms on metals, Si and Ge were off by a mean 1.3% (0.03 Å), and the commonest site was right in all 30 layers, though for I on Ni(100) the lowest structure was a rebuilt one, and not the measured overlayer. It overbound H, O, Cl and I on metals by a mean 12% of the bond to the free atom (0.41 eV in 14 cases, against a mark of 8%), and by 28% in the four with a halogen. On those 14, rev-vdW-DF2 erred by 12% and RPBE by 5%. They take the lowest calculated coverage, which can be below the measured one. In r²SCAN+rVV10, eight changes of a work function, ionisation energy or electron affinity were off by a mean 38% (0.51 eV, against a mark of 25%), and 11 of 12 measured signs were right. The largest error was 87% (2.6 eV), for O on diamond, where the search found a rebuilt layer that the real surface needn't have. Against nine measured enthalpies of reactions among main-group gases, the bare electronic energies were off by a mean 2% (0.16 eV) in r²SCAN+rVV10, 8% in RPBE, 5% in rev-vdW-DF2 and 2% in HSE06. Against four of tungsten's fluorides, which also lack spin–orbit coupling, r²SCAN+rVV10 overbound by a mean 7% (0.9 eV). Removal energies haven't been checked against measurements, and aren't etch rates. They can jump by several eV between coverages, with how well the hole heals. Of about 1,600 whose remaining atoms another calculation also reached, a fifth were over 10% lower with the rest in its lowest known form. RPBE's removal energies can be far below the others'. In one test each on Si, TiN and HfO₂, relaxing the slabs in RPBE at its own volume raised them by 1, 5 and 19% (up to 0.65 eV), which closed under a fifth of that difference. A second search, twice as hard and from another seed, ended over 0.05 eV a cell above or below the first in 3 of 78 plain overlayers, and in 33 of 76 rebuilt layers. Those 33 differed by a median 3% of the mean reaction energy (0.04 eV), and four by over 10%. On the same structures and one k-point, VASP differed from our DFT code by a mean 0.7% in both 173 reaction energies (0.01 eV) and 100 removal energies (0.03 eV). ", "lowest_structure_in_r²SCAN+rVV10": "The added atoms lie on the surface, and break none of its back bonds.", "reaction_energies_eV (negative is downhill)": [{"reaction": "1/2 H₂(g) → H(surface)", "mean_from_the_starting_surface": {"r²SCAN+rVV10": 0.08, "RPBE": 0.33, "rev-vdW-DF2": 0.18}, "methods_on_its_sign": "they agree", "mean_from_1_to_3_in_the_cell": {"r²SCAN+rVV10": 0.07, "rev-vdW-DF2": 0.16}}, {"reaction": "H(g) → H(surface)", "mean_from_the_starting_surface": {"r²SCAN+rVV10": -2.26, "RPBE": -1.96, "rev-vdW-DF2": -2.25}, "methods_on_its_sign": "they agree"}], "taking_off_an_atom": {"about": "The energy to take one atom of the surface into the gas, alone or with ligands from within 5 Å. PET-MAD-S ranked up to 12 unlike atoms that have enough within that reach, mostly with only their own and the nearest others, and DFT relaxed what the easiest of those left behind. That had no further search, so each value is an upper bound on its reaction's energy in this cell. A lone atom was taken from a modified site. Bonds and moves are net changes, since a like atom can drop into the hole. Only these products were tried.", "from_this_surface": [{"leaves_as": "Ag(g)", "its_unpaired_electrons_in_r²SCAN+rVV10": 1, "energy_eV": {"r²SCAN+rVV10": 3.87, "RPBE": 2.43, "rev-vdW-DF2": 3.39}, "methods_on_the_sign": "they agree", "bonds_cut": {"Ag–Ag": 9, "Ag–H": 1}, "net_bonds_gained_by_the_rest": {"Ag–H": 1}, "atoms_tried": 1, "largest_move_of_the_rest_Å": 1.58, "with_the_rest_in_its_lowest_known_form": {"about": "Another calculation reached a lower structure of the remaining atoms, by taking AgH off the surface with added H (4 in the cell). Getting there from this one may take several hops, which weren't calculated.", "energy_eV": {"r²SCAN+rVV10": 3.69, "RPBE": 2.29, "rev-vdW-DF2": 3.22}}}, {"leaves_as": "AgH(g)", "its_unpaired_electrons_in_r²SCAN+rVV10": 0, "energy_eV": {"r²SCAN+rVV10": 3.56, "RPBE": 2.04, "rev-vdW-DF2": 2.99}, "methods_on_the_sign": "they agree", "bonds_cut": {"Ag–Ag": 9, "Ag–H": 3}, "its_ligands": "It had none of its 1 ligand, and took 1 from other atoms.", "atoms_tried": 2, "largest_move_of_the_rest_Å": 0.1}], "from_the_starting_surface": [{"leaves_as": "Ag(g)", "its_unpaired_electrons_in_r²SCAN+rVV10": 1, "energy_eV": {"r²SCAN+rVV10": 3.88, "RPBE": 2.57, "rev-vdW-DF2": 3.41}, "methods_on_the_sign": "they agree", "bonds_cut": {"Ag–Ag": 9}, "atoms_tried": 1, "largest_move_of_the_rest_Å": 0.06}]}, "the_modified_layer": {"about": "All in r²SCAN+rVV10, as means over each group. For the surface's own atoms, two numbers are the values before and after the modification. Bonds are judged by distance. A back bond joins two of the starting surface's atoms, other than H and terminal groups, and counts as broken once it's 25% longer or another atom has gone into it. ICOHP (more negative for a stronger covalent bond, and not a bond energy) and the bond order ICOBI come from our DFT code's own, still provisional projection, and compare only between bonds of the same elements. Bader's charges are left out where their basins are in doubt. Löwdin's depend on the projection, and show only trends.", "added_atoms": [{"atoms": "3 H, bonded to 3 Ag, in an fcc hollow", "height_over_those_Å": 0.91, "Bader_charge_e": -0.23, "Löwdin_charge_e": -0.36, "H–Ag": {"length_Å": 1.909, "ICOHP_eV": -1.2, "ICOBI": 0.18}}], "lowest_and_highest_added_atom_over_the_starting_top_Å": [0.95, 0.95], "mean_distance_to_the_nearest_like_added_atom_Å": {"H": 5.76}, "the_surface's_atoms": [{"atoms": "9 Ag, bonded to 1 H of the added atoms", "rise_Å": 0.05, "Bader_charge_e": [-0.02, 0.06], "change_of_Löwdin_charge_e": 0.15, "back_bonds_an_atom": {"before": 9.0, "kept": 9.0}, "kept_back_bonds": {"to": "Ag", "length_Å": [2.881, 2.892], "ICOHP_eV": [-0.62, -0.58], "ICOBI": [0.099, 0.092]}}], "broken_back_bonds_in_the_cell": 0}, "levels_eV": {"work_function_before_and_after": {"r²SCAN+rVV10": [4.5, 4.58], "RPBE": [4.26, 4.35], "rev-vdW-DF2": [4.74, 4.8]}, "its_change": {"r²SCAN+rVV10": 0.08, "RPBE": 0.09, "rev-vdW-DF2": 0.07}}, "other_structures": {"others_that_r²SCAN+rVV10_relaxed_to_within_0.01_to_0.2_eV_a_cell": 5, "some_with_other_sites_or_bonds (which needn't be the next lowest)": [{"r²SCAN+rVV10_energy_above_this_one_eV_a_cell": 0.01, "added_atoms": "2 H bonded to 3 Ag, in an hcp hollow; 1 H bonded to 3 Ag, in an fcc hollow. Broken bonds of the surface's own: 0."}, {"r²SCAN+rVV10_energy_above_this_one_eV_a_cell": 0.05, "added_atoms": "3 H bonded to 3 Ag. Broken bonds of the surface's own: 12. New ones: 12."}]}, "structure": {"about": "Relaxed in r²SCAN+rVV10, in Cartesian Å, and without its 36 deepest atoms.", "cell": [[9.985, 0.0, 0.0], [-4.993, 8.648, 0.0], [0.0, 0.0, 29.0]], "added": ["H 2.48 1.42 12.35", "H 7.48 4.31 12.35", "H 2.49 7.19 12.35"], "others": ["Ag -3.35 8.62 11.44", "Ag 1.65 5.73 11.44", "Ag 6.64 2.85 11.44", "Ag 1.65 2.88 11.44", "Ag 6.64 5.76 11.44", "Ag -0.83 4.31 11.44", "Ag 1.65 8.64 11.44", "Ag 4.16 7.19 11.44", "Ag 4.16 1.42 11.44", "Ag -0.84 7.19 11.35", "Ag 4.15 4.31 11.35", "Ag 9.14 1.42 11.35", "Ag 5.81 7.19 9.11", "Ag 0.82 4.30 9.11", "Ag 5.81 1.42 9.11", "Ag -1.68 8.63 9.02", "Ag 8.31 2.86 9.02", "Ag 0.82 7.19 9.02", "Ag 3.32 5.75 9.02", "Ag 5.81 4.31 9.02", "Ag 3.32 2.86 9.02", "Ag 0.82 1.42 9.02", "Ag -1.68 5.75 9.02", "Ag 3.32 8.63 9.02"]}, "run_times": ["r²SCAN+rVV10 relaxation of the starting surface in our DFT code, with other functionals' single points (60 atoms): 1,035 s on 16 vCPUs (AMD EPYC).", "r²SCAN+rVV10 relaxations of a gas in our DFT code, with other functionals' single points, 4 runs (1 to 2 atoms): 29 to 164 s each on 8 vCPUs (AMD EPYC).", "r²SCAN+rVV10 relaxations with the treatment undone, in our DFT code (60 atoms): 52 s on 32 vCPUs (AMD EPYC).", "r²SCAN+rVV10 relaxations of the surfaces that products leave behind, in our DFT code, with other functionals' single points, 2 runs (59 to 62 atoms): 558 to 2,426 s each on 32 vCPUs (AMD EPYC, AMD EPYC 9755).", "basin hopping on the learned potentials PET-MAD-XS and PET-MAD-S (1.6), 2 runs (63 atoms): 494 to 645 s each on 16 vCPUs (AMD EPYC, Intel Xeon).", "r²SCAN+rVV10 relaxations of a coverage's candidates in our DFT code, with other functionals' single points (63 atoms): 4,215 s on 32 vCPUs (AMD EPYC 9755).", "relaxations with a learned potential, and not DFT (63 atoms): 1 s on one shared H100."]}